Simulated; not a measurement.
{"formula": "CsNO2", "space_group": "P3_121", "property": "point defect", "of": {"defect": "interstitial Cu"}, "method": {"name": "r²SCAN supercell at one k-point, searched from several starting structures in PBEsol, corrected for its size, and set against HSE06's band edges", "program": "VASP 6.6.1, with our DFT code for the band edges and the permittivity, and pydefect 0.10.1 for the correction"}, "notes": ["Charges from +3 to −1 were calculated, in a supercell of 48 atoms whose images lie 9.9 Å apart. There, at one mean-value k-point, away from Γ, VASP relaxed ten defect structures with PBEsol, and then, with r²SCAN, the best at each charge that the defect held. A relaxation stops, often at its first step in the second functional, once it is predicted to gain under 4 meV more in the first or 8 meV in the second, and that gain is counted. One that runs out of steps may have up to 50 meV left. The size correction (after Kumagai and Oba) uses a static permittivity of 6.1 to 6.8 by axis.", "Each charge's spin was chosen at a k-point that splits degenerate levels, and in PBEsol unless another came close there, so a higher one may be the true one. Only its likeliest places were calculated, so a lower one may have been missed. Only the nearest neighbours are listed, so longer bonds may be left out.", "The remaining notes are on the crystal's structure and ground state.", "The gap in r²SCAN is typically 20 to 30% too narrow, by our tests."], "caution": "Some of these results are doubtful; see the notes after them.", "structure": {"cell": {"a": 5.934, "c": 7.889}, "sites": [["Cs", "3a", 0.303, 0, "1/3"], ["N", "3b", 0.3166, 0, "5/6"], ["O", "6c", 0.1087, 0.4847, 0.0524]], "relaxed_in": "r²SCAN", "starting_structure": "a calculated one from the Materials Project"}, "values": {"stable_charges": null, "transition_levels": null, "formation_energy_with_fermi_level_at_valence_band_top_eV": null, "formation_energy_with_fermi_level_in_mid_gap_eV": null}, "ground_state": {"method": "r²SCAN", "program": "our DFT code", "energy_above_hull_meV_per_atom": 0, "magnetic_order": "none"}, "notes_on_the_results": {"notes": ["The band edges are HSE06's, by our DFT code, 4.3 eV apart. Aligned by the mean electrostatic potential, HSE06's valence-band top lies 0.87 eV below r²SCAN's, and its conduction-band bottom 0.64 eV above r²SCAN's, whose gap is 2.79 eV with the supercell's settings. Unless it is said below, a deep level stays put while those edges move, so its depth changes by that edge's shift.", "The defect's levels aren't settled, since at a charge of +3 the whole cell rearranged. Started from the same rearrangement, the perfect supercell gains nothing that matters in PBEsol, so the rearrangement is the defect's own, and reaches too far for this cell.", "The study goes on without counting those runs of the defect, so none of the numbers below is settled. That leaves no calculated state at a charge of +3, though one there may be stable. It may lie far lower, so any formation energy below may be far too high, and any charge beyond those that were calculated is a guess. As the Fermi level rises through the gap, the defect's charge goes from +1 to 0, then −1. (+1/0) lies 2.49 eV above the valence-band top and 1.80 eV below the conduction-band bottom. (0/−1) lies 3.82 eV above the valence-band top and 0.47 eV below the conduction-band bottom.", "At a charge of +1, it has 3 O at 1.89 to 2.05 Å, and 2 O atoms have moved 1.1 to 1.2 Å off their sites. At a charge of 0, with one unpaired electron and 70% of the atoms' spin on one N and one O, it has 1 O at 1.80 Å and 1 N at 1.81 Å, and 3 O atoms have moved 0.7 to 0.9 Å off their sites. At a charge of −1, it has 1 N at 1.80 Å and 1 O at 1.82 Å, and 3 O atoms have moved 0.7 to 0.9 Å off their sites.", "Formation energy, not settled: 2.73 eV with the Fermi level in mid-gap (0.58 eV at the valence-band top and 2.60 eV at the conduction-band bottom), with a chemical potential, counted from the element at 0 K, of −1.01 eV for Cu, in equilibrium with solid CsNO₃, solid Cs₃CuO₂ (structure by analogy) and solid Cs₃NO₄ from the Materials Project. By these energies the crystal can't form from N₂ and O₂ at 1000 K and 1 bar (−1.03 eV for N and −1.10 eV for O), so the growth that needs the least of those gases is taken, whether or not it is the best.", "At a charge of 0 the defect can capture a hole from the valence-band top, which frees 2.49 eV. Its luminescence isn't settled, since its levels aren't, so these numbers are only for information. The atoms then rearrange, by 31.2 amu^½ Å in mass-weighted distance, and give 1.06 eV to phonons, so the emission peaks at 1.43 eV. Of that relaxation, 0.45 eV is the correction for the cell's size, mostly for the ions' polarisation beyond it. The motion and its forces are only those within the cell. An atom moves by 1.5 Å or more, so that distance is too long if a like site lies nearer. By the forces that set off that motion, the phonons' mean energy is 104 meV, and so the Huang–Rhys factor is 10. That makes the band 0.78 eV wide at half its height in the cold, and 0.80 eV at 300 K. The two states' parabolas cross 0.48 eV up, which is the classical barrier to capture without light. Any error in HSE06's gap passes into these energies.", "At a charge of +3 at least one starting structure didn't settle, or rearranged the whole cell, and is left out. Where Cu has a partly filled d or f shell, its levels are less sure, since r²SCAN misplaces such a shell.", "These further numbers aren't settled. A state at a charge of +3 isn't counted, since the whole cell rearranged. If it is counted, then by r²SCAN's own states, at +3, +1, 0 and −1, (+3/+1) lies 0.19 eV above the valence-band top."], "on_the_method": {"known_error": "This sort of defect wasn't checked systematically, but donors' levels deeper than 0.1 eV were 0.4 eV from measured ones on average, and anion vacancies' 0.6 eV; formation energies were 0.5 eV off for Schottky and Frenkel pairs, nearly all in halides, and a like calculation of neutral oxygen vacancies was 0.8 eV off."}}, "run_times": {"this_property": ["Our DFT code, r²SCAN single point (12 atoms, 36 k-points): 9 s on 4 vCPUs (Intel Xeon).", "Our DFT code, HSE06 single point with band energies (12 atoms, 36 k-points, bands at 3 k-points): 27 s on 16 vCPUs (AMD EPYC).", "Our DFT code, r²SCAN single point with band energies (12 atoms, 100 k-points, bands at 4 k-points): 20 s on 4 vCPUs (Intel Xeon).", "Our DFT code, r²SCAN DFPT Γ-point phonons, permittivity and Born charges with their ground state (12 atoms, 100 k-points, further k-points of its own for the field's response): 17 s on 16 vCPUs (AMD EPYC).", "pydefect, finite-size charge corrections, 13 runs: 2 to 3 s each on 4 vCPUs, summing to 29 s.", "Its runs, timed or not, include those on the perfect crystal, and any on an element, but not those behind its hull of competing phases."]}}